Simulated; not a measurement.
{"formula": "PbTe", "space_group": "Fm-3m", "property": "the elastic constants, and the bulk, shear and Young's moduli", "method": {"name": "small strains, starting from the crystal as relaxed in BLYP", "program": "our DFT code", "run_in": "BLYP", "as_run": ["Our DFT code strained the relaxed crystal, in BLYP."], "in_general": "The cell is strained slightly along each independent direction, its atoms are relaxed, and the elastic constants are read from the stresses, in the ground state's own method and magnetic order. The moduli are Hill's means for a dense polycrystal at 0 K. They say how a perfect crystal gives at first, and nothing of when it yields or breaks. Our DFT code, VASP or ABINIT gives the forces and stresses, and our own scripts fit the constants to them. Outside our DFT code they also relax the atoms, and they correct VASP's stress for its cutoff."}, "notes": ["Our DFT code strained the relaxed crystal, in BLYP."], "structure": {"cell": {"a": 6.736}, "sites": [["Pb", "4a", 0, 0, 0], ["Te", "4b", 0.5, 0.5, 0.5]], "relaxed_in": "BLYP", "starting_structure": "a measured one from the Crystallography Open Database"}, "values": {"bulk_modulus_in_GPa": 32, "shear_modulus_in_GPa": 21, "Young's_modulus_in_GPa": 52}, "notes_on_the_results": {"notes": ["Elastic constants in GPa (atoms relaxed under strains of about 1%): C₁₁ = 81.8, C₁₂ = 7.5, C₄₄ = 14.2.", "A polycrystal, by Hill's mean: bulk modulus 32.3 GPa, shear modulus 21.1 GPa, Young's modulus 52.0 GPa, Poisson's ratio 0.23."]}, "run_times": {"this_calculation": ["Our DFT code, BLYP relaxation in a fixed cell for the elastic constants, 2 runs (2 atoms, 6×6×6 k-mesh, 1 step): 5 to 6 s each on 4 vCPUs (Intel Xeon)."]}}